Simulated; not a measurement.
{"formula": "Ba2Au4Ga3Sn", "space_group": "P-4m2", "property": "Mössbauer parameters", "of": {"nucleus": "119Sn"}, "method": {"name": "r²SCAN", "program": "dft", "known_error": "In our tests its isomer shifts missed 27 measured ones by 0.12 mm/s on average, and its splittings were typically a quarter off, and too large for tin(II)."}, "notes": ["The parameters are for atoms at rest. Velocities are for the γ ray of 23.87 keV. The splitting has the sign of eQVzz, for the excited level's tabulated quadrupole moment Q of −132 mb (Stone, IAEA, INDC(NDS)-0833, 2021).", "The isomer shift is against CaSnO₃ or SnO₂, from the density at the nucleus by a straight line that is fitted to the measured shifts of 27 sites. How well it ranks similar crystals hasn't been tested.", "Spin–orbit coupling is left out, which can move the gradients at and beside Au and Sn. In our tests it moved some heavy elements' by next to nothing, and Bi's in Bi₂Se₃ by over half."], "structure": {"cell": {"a": 4.735, "c": 10.565}, "sites": [["Ba", "2g", 0, 0.5, 0.245], ["Au", "1a", 0, 0, 0], ["Au", "1b", 0.5, 0.5, 0], ["Au", "2g", 0, 0.5, 0.6382], ["Ga", "1c", 0.5, 0.5, 0.5], ["Ga", "2g", 0, 0.5, 0.8868], ["Sn", "1d", 0, 0, 0.5]], "relaxed_in": "r²SCAN", "starting_structure": "a calculated one from the Alexandria database"}, "values": {"sites": {"Sn": {"isomer_shift_mm_per_s": 2.06, "quadrupole_splitting_mm_per_s": 0.98, "Vzz_1e21_V_per_m2": -11.8, "asymmetry": 0, "Vzz_axis": "along c"}}}, "ground_state": {"method": "r²SCAN", "program": "dft", "energy_above_hull_meV_per_atom": 3, "magnetic_order": "none"}, "notes_on_the_results": {"notes": ["By Löwdin's projections, Sn's valence shell holds 1.45 s and 2.75 p electrons, of which the p orbital along the axis of Vzz holds 1.03 electrons, and the two across it 0.86 each on average. These counts move charge from anions to cations, so they compare only between sites with like neighbours, and to about 0.03 electron. In our tests an imbalance of under 0.2 electron followed the gradient poorly. In a few test crystals an s electron was worth about +3.6 mm/s of shift, and a p electron −0.4."]}, "run_times": {"this_property": ["r²SCAN single point with electric field gradients (10 atoms, 1,620 k-points): 30 s on 16 vCPUs (AMD EPYC).", "r²SCAN single point with electric field gradients (10 atoms, 768 k-points): 56 s on 4 vCPUs (AMD EPYC).", "r²SCAN single point (10 atoms, 384 k-points): 50 s on 4 vCPUs (AMD EPYC).", "Together these used 15 vCPU-minutes."]}}